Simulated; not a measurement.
{"material": "amorphous Si₀.₉Nb₀.₁O₂.₀₅ on GaN", "family": "amorphous insulators on GaN and silicon carbide", "design": {"channel": "GaN", "host": "Si", "guest": "Nb", "share": 0.1, "nitrogen": 0}, "what": "one periodic stack of amorphous Si₀.₉Nb₀.₁O₂.₀₅ and GaN(0001), with two interfaces", "formula": "Ga120Nb4H18N120O89Si35", "method": "Quenched from the melt with the learned potential PET-MAD, and partly relaxed in r²SCAN with the channel's inner planes held. The barriers use this stack's line-up, HSE06 edges for the channel, and dielectric-dependent PBE0 edges for the vibrating glass. The channel is two mirrored halves, whose backs are capped with hydrogen and face each other across a gap.", "check_against_measurements": {"summary": "Barriers for holes were compared with 18 photoemission values from three groups, mostly of simple oxides on GaN. A change of insulator within one group's values was 0.63 eV off, against 1.03 eV for predicting no change, but among the metal oxides alone it was hardly better than predicting no change. Barriers for electrons failed the same check (1.6 eV off, no better than no change), and oxynitrides, the interface's own dipole and the other properties are unchecked.", "properties": {"barrier for holes": {"bar": "missed, with an error in a change of 0.63 eV, where 0.5 was allowed and predicting no change gives 1.03", "least_change_taken_as_resolved": "0.65 eV"}}, "failed": {"barrier for electrons": "an error in a change of 1.63 eV, against a bar of 0.50 and 1.60 for predicting no change"}}, "known_limit": "Against 12 measured cases on GaN and SiC, ten of this method's conduction edges were within about 0.8 eV, as often high as low. MgO's was about 3 eV too low, and that of an oxide of Al and Ti 1.5 eV too high. So a change in the barrier for electrons between insulators was no better than predicting none.", "caveats": ["By our own rule, a cell is partly crystallised if its cations' strongest Bragg peak is over half a perfect crystal's. Glassy ones have 0.15 to 0.4 of it, and some lie between.", "The hybrid's gaps of these glasses can miss those of real films by about 2 eV either way. Silica's is 9.9 eV against a measured 8.9 (Afanas'ev and Stesmans, 2000), and MgO's barriers on GaN are 2.3 eV for holes and 0.1 for electrons, against a measured 1.2 and 2.8 (Supardan and colleagues, 2019)."], "against_photoemission": "This very pair wasn't compared. In the check's SiO₂ on GaN, the barrier for holes is within 0.1 eV of the median of 2 series of measurements (whose values span 1.2 eV). This design may miss by another amount.", "quench_ps": 13.8, "partly_crystallised": false, "strongest_bragg_peak_of_the_cations": 0.217, "barriers_ev": {"electrons": 2.979, "holes": 2.473}, "r2scan_gap_at_one_k_point_ev": 1.974, "largest_force_left_ev_angstrom": 0.097, "structure_from_learned_potential": {"lattice_angstrom": [[9.567, 5.524, 0.0], [-9.567, 5.524, 0.0], [0.0, 0.0, 46.993]], "sites_fractional": [["Ga", 0.9958, 0.4964, 0.5952], ["Ga", 0.1689, 0.8208, 0.599], ["Ga", 0.0055, 0.0052, 0.5901], ["Ga", 0.1779, 0.3418, 0.5957], ["Ga", 0.3323, 0.6741, 0.5949], ["Ga", 0.3438, 0.1705, 0.5992], ["Ga", 0.5055, 0.4993, 0.5985], ["Ga", 0.6741, 0.8306, 0.6021], ["Ga", 0.5094, 0.9976, 0.5981], ["Ga", 0.6658, 0.3321, 0.5964], ["Ga", 0.8518, 0.6752, 0.5949], ["Ga", 0.8366, 0.1707, 0.5965], ["N", 0.1586, 0.6575, 0.5812], ["N", 0.3355, 0.9958, 0.5862], ["N", 0.1747, 0.1703, 0.5839], ["N", 0.3448, 0.5116, 0.583], ["N", 0.5108, 0.8311, 0.5834], ["N", 0.5012, 0.3336, 0.5819], ["N", 0.678, 0.67, 0.5852], ["N", 0.8341, 0.0001, 0.5852], ["N", 0.6694, 0.1665, 0.5831], ["N", 0.8333, 0.4994, 0.5828], ["N", 0.0118, 0.8445, 0.581], ["N", 0.0066, 0.3361, 0.583], ["Ga", 0.1656, 0.6659, 0.5407], ["Ga", 0.3335, 0.9995, 0.5434], ["Ga", 0.1701, 0.1686, 0.5414], ["Ga", 0.3362, 0.5026, 0.5418], ["Ga", 0.5022, 0.8331, 0.5422], ["Ga", 0.5, 0.3336, 0.5416], ["Ga", 0.6672, 0.6673, 0.543], ["Ga", 0.8307, 0.9989, 0.5419], ["Ga", 0.666, 0.1664, 0.5419], ["Ga", 0.8326, 0.4992, 0.5413], ["Ga", 0.0017, 0.8336, 0.5402], ["Ga", 0.0012, 0.3342, 0.5415], ["N", 0.0, 0.5, 0.5282], ["N", 0.1667, 0.8333, 0.5282], ["N", 0.0, 0.0, 0.5282], ["N", 0.1667, 0.3333, 0.5282], ["N", 0.3333, 0.6667, 0.5282], ["N", 0.3333, 0.1667, 0.5282], ["N", 0.5, 0.5, 0.5282], ["N", 0.6667, 0.8333, 0.5282], ["N", 0.5, 0.0, 0.5282], ["N", 0.6667, 0.3333, 0.5282], ["N", 0.8333, 0.6667, 0.5282], ["N", 0.8333, 0.1667, 0.5282], ["Ga", 0.0, 0.5, 0.4865], ["Ga", 0.1667, 0.8333, 0.4865], ["Ga", 0.0, 0.0, 0.4865], ["Ga", 0.1667, 0.3333, 0.4865], ["Ga", 0.3333, 0.6667, 0.4865], ["Ga", 0.3333, 0.1667, 0.4865], ["Ga", 0.5, 0.5, 0.4865], ["Ga", 0.6667, 0.8333, 0.4865], ["Ga", 0.5, 0.0, 0.4865], ["Ga", 0.6667, 0.3333, 0.4865], ["Ga", 0.8333, 0.6667, 0.4865], ["Ga", 0.8333, 0.1667, 0.4865], ["N", 0.1667, 0.6667, 0.4729], ["N", 0.3333, 1.0, 0.4729], ["N", 0.1667, 0.1667, 0.4729], ["N", 0.3333, 0.5, 0.4729], ["N", 0.5, 0.8333, 0.4729], ["N", 0.5, 0.3333, 0.4729], ["N", 0.6667, 0.6667, 0.4729], ["N", 0.8333, 1.0, 0.4729], ["N", 0.6667, 0.1667, 0.4729], ["N", 0.8333, 0.5, 0.4729], ["N", 0.0, 0.8333, 0.4729], ["N", 1.0, 0.3333, 0.4729], ["Ga", 0.1667, 0.6667, 0.4313], ["Ga", 0.3333, 1.0, 0.4313], ["Ga", 0.1667, 0.1667, 0.4313], ["Ga", 0.3333, 0.5, 0.4313], ["Ga", 0.5, 0.8333, 0.4313], ["Ga", 0.5, 0.3333, 0.4313], ["Ga", 0.6667, 0.6667, 0.4313], ["Ga", 0.8333, 1.0, 0.4313], ["Ga", 0.6667, 0.1667, 0.4313], ["Ga", 0.8333, 0.5, 0.4313], ["Ga", 0.0, 0.8333, 0.4313], ["Ga", 1.0, 0.3333, 0.4313], ["N", 0.0, 0.5, 0.4176], ["N", 0.1667, 0.8333, 0.4176], ["N", 0.0, 0.0, 0.4176], ["N", 0.1667, 0.3333, 0.4176], ["N", 0.3333, 0.6667, 0.4176], ["N", 0.3333, 0.1667, 0.4176], ["N", 0.5, 0.5, 0.4176], ["N", 0.6667, 0.8333, 0.4176], ["N", 0.5, 0.0, 0.4176], ["N", 0.6667, 0.3333, 0.4176], ["N", 0.8333, 0.6667, 0.4176], ["N", 0.8333, 0.1667, 0.4176], ["Ga", 0.0, 0.5, 0.376], ["Ga", 0.1667, 0.8333, 0.376], ["Ga", 0.0, 0.0, 0.376], ["Ga", 0.1667, 0.3333, 0.376], ["Ga", 0.3333, 0.6667, 0.376], ["Ga", 0.3333, 0.1667, 0.376], ["Ga", 0.5, 0.5, 0.376], ["Ga", 0.6667, 0.8333, 0.376], ["Ga", 0.5, 0.0, 0.376], ["Ga", 0.6667, 0.3333, 0.376], ["Ga", 0.8333, 0.6667, 0.376], ["Ga", 0.8333, 0.1667, 0.376], ["N", 0.1667, 0.6667, 0.3624], ["N", 0.3333, 1.0, 0.3624], ["N", 0.1667, 0.1667, 0.3624], ["N", 0.3333, 0.5, 0.3624], ["N", 0.5, 0.8333, 0.3624], ["N", 0.5, 0.3333, 0.3624], ["N", 0.6667, 0.6667, 0.3624], ["N", 0.8333, 1.0, 0.3624], ["N", 0.6667, 0.1667, 0.3624], ["N", 0.8333, 0.5, 0.3624], ["N", 0.0, 0.8333, 0.3624], ["N", 1.0, 0.3333, 0.3624], ["H", 0.3333, 1.0, 0.3407], ["H", 0.1667, 0.1667, 0.3407], ["H", 0.3333, 0.5, 0.3407], ["H", 0.5, 0.8333, 0.3407], ["H", 0.6667, 0.6667, 0.3407], ["H", 0.6667, 0.1667, 0.3407], ["H", 0.8333, 0.5, 0.3407], ["H", 0.0, 0.8333, 0.3407], ["H", 1.0, 0.3333, 0.3407], ["Ga", 0.9918, 0.5029, 0.9998], ["Ga", 0.1656, 0.8362, 0.0049], ["Ga", 0.0014, 0.0064, 0.0016], ["Ga", 0.1666, 0.3386, 0.002], ["Ga", 0.3331, 0.6698, 0.0001], ["Ga", 0.3382, 0.1758, 0.9981], ["Ga", 0.4956, 0.5069, 0.0021], ["Ga", 0.6632, 0.8342, 0.9996], ["Ga", 0.4999, 0.9969, 0.9958], ["Ga", 0.6627, 0.3426, 0.0029], ["Ga", 0.8311, 0.6729, 0.0003], ["Ga", 0.8316, 0.1661, 0.995], ["N", 0.1625, 0.6671, 0.013], ["N", 0.3351, 0.0044, 0.0112], ["N", 0.1709, 0.1727, 0.0135], ["N", 0.3285, 0.5045, 0.0153], ["N", 0.498, 0.8368, 0.0147], ["N", 0.4965, 0.3378, 0.0157], ["N", 0.6656, 0.6702, 0.0143], ["N", 0.8313, 0.004, 0.0127], ["N", 0.6651, 0.1705, 0.0102], ["N", 0.8313, 0.5068, 0.0153], ["N", 0.0007, 0.8371, 0.0149], ["N", 0.9936, 0.3346, 0.0121], ["Ga", 0.1665, 0.6654, 0.0553], ["Ga", 0.336, 0.0023, 0.0545], ["Ga", 0.1683, 0.1677, 0.0551], ["Ga", 0.333, 0.5009, 0.0559], ["Ga", 0.5, 0.8339, 0.0551], ["Ga", 0.4993, 0.3338, 0.056], ["Ga", 0.6667, 0.6674, 0.0553], ["Ga", 0.8321, 0.0006, 0.0545], ["Ga", 0.6668, 0.1661, 0.0536], ["Ga", 0.8334, 0.5013, 0.0559], ["Ga", 0.9991, 0.8333, 0.0561], ["Ga", 0.9978, 0.3325, 0.0543], ["N", 0.0, 0.5, 0.0689], ["N", 0.1667, 0.8333, 0.0689], ["N", 0.0, 0.0, 0.0689], ["N", 0.1667, 0.3333, 0.0689], ["N", 0.3333, 0.6667, 0.0689], ["N", 0.3333, 0.1667, 0.0689], ["N", 0.5, 0.5, 0.0689], ["N", 0.6667, 0.8333, 0.0689], ["N", 0.5, 0.0, 0.0689], ["N", 0.6667, 0.3333, 0.0689], ["N", 0.8333, 0.6667, 0.0689], ["N", 0.8333, 0.1667, 0.0689], ["Ga", 0.0, 0.5, 0.1105], ["Ga", 0.1667, 0.8333, 0.1105], ["Ga", 0.0, 0.0, 0.1105], ["Ga", 0.1667, 0.3333, 0.1105], ["Ga", 0.3333, 0.6667, 0.1105], ["Ga", 0.3333, 0.1667, 0.1105], ["Ga", 0.5, 0.5, 0.1105], ["Ga", 0.6667, 0.8333, 0.1105], ["Ga", 0.5, 0.0, 0.1105], ["Ga", 0.6667, 0.3333, 0.1105], ["Ga", 0.8333, 0.6667, 0.1105], ["Ga", 0.8333, 0.1667, 0.1105], ["N", 0.1667, 0.6667, 0.1242], ["N", 0.3333, 1.0, 0.1242], ["N", 0.1667, 0.1667, 0.1242], ["N", 0.3333, 0.5, 0.1242], ["N", 0.5, 0.8333, 0.1242], ["N", 0.5, 0.3333, 0.1242], ["N", 0.6667, 0.6667, 0.1242], ["N", 0.8333, 1.0, 0.1242], ["N", 0.6667, 0.1667, 0.1242], ["N", 0.8333, 0.5, 0.1242], ["N", 0.0, 0.8333, 0.1242], ["N", 1.0, 0.3333, 0.1242], ["Ga", 0.1667, 0.6667, 0.1658], ["Ga", 0.3333, 1.0, 0.1658], ["Ga", 0.1667, 0.1667, 0.1658], ["Ga", 0.3333, 0.5, 0.1658], ["Ga", 0.5, 0.8333, 0.1658], ["Ga", 0.5, 0.3333, 0.1658], ["Ga", 0.6667, 0.6667, 0.1658], ["Ga", 0.8333, 1.0, 0.1658], ["Ga", 0.6667, 0.1667, 0.1658], ["Ga", 0.8333, 0.5, 0.1658], ["Ga", 0.0, 0.8333, 0.1658], ["Ga", 1.0, 0.3333, 0.1658], ["N", 0.0, 0.5, 0.1794], ["N", 0.1667, 0.8333, 0.1794], ["N", 0.0, 0.0, 0.1794], ["N", 0.1667, 0.3333, 0.1794], ["N", 0.3333, 0.6667, 0.1794], ["N", 0.3333, 0.1667, 0.1794], ["N", 0.5, 0.5, 0.1794], ["N", 0.6667, 0.8333, 0.1794], ["N", 0.5, 0.0, 0.1794], ["N", 0.6667, 0.3333, 0.1794], ["N", 0.8333, 0.6667, 0.1794], ["N", 0.8333, 0.1667, 0.1794], ["Ga", 0.0, 0.5, 0.2211], ["Ga", 0.1667, 0.8333, 0.2211], ["Ga", 0.0, 0.0, 0.2211], ["Ga", 0.1667, 0.3333, 0.2211], ["Ga", 0.3333, 0.6667, 0.2211], ["Ga", 0.3333, 0.1667, 0.2211], ["Ga", 0.5, 0.5, 0.2211], ["Ga", 0.6667, 0.8333, 0.2211], ["Ga", 0.5, 0.0, 0.2211], ["Ga", 0.6667, 0.3333, 0.2211], ["Ga", 0.8333, 0.6667, 0.2211], ["Ga", 0.8333, 0.1667, 0.2211], ["N", 0.1667, 0.6667, 0.2347], ["N", 0.3333, 1.0, 0.2347], ["N", 0.1667, 0.1667, 0.2347], ["N", 0.3333, 0.5, 0.2347], ["N", 0.5, 0.8333, 0.2347], ["N", 0.5, 0.3333, 0.2347], ["N", 0.6667, 0.6667, 0.2347], ["N", 0.8333, 1.0, 0.2347], ["N", 0.6667, 0.1667, 0.2347], ["N", 0.8333, 0.5, 0.2347], ["N", 0.0, 0.8333, 0.2347], ["N", 1.0, 0.3333, 0.2347], ["H", 0.3333, 1.0, 0.2564], ["H", 0.1667, 0.1667, 0.2564], ["H", 0.3333, 0.5, 0.2564], ["H", 0.5, 0.8333, 0.2564], ["H", 0.6667, 0.6667, 0.2564], ["H", 0.6667, 0.1667, 0.2564], ["H", 0.8333, 0.5, 0.2564], ["H", 0.0, 0.8333, 0.2564], ["H", 1.0, 0.3333, 0.2564], ["O", 0.9219, 0.0416, 0.758], ["O", 0.6549, 0.6582, 0.8222], ["O", 0.1094, 0.8425, 0.9415], ["Si", 0.7031, 0.2217, 0.8714], ["O", 0.591, 0.6431, 0.6899], ["O", 0.3216, 0.1275, 0.7658], ["O", 0.0138, 0.3764, 0.7937], ["O", 0.3273, 0.4534, 0.6843], ["O", 0.5316, 0.9127, 0.811], ["O", 0.4153, 0.3873, 0.8474], ["O", 0.845, 0.0846, 0.8304], ["O", 0.3413, 0.6806, 0.9617], ["Si", 0.0336, 0.7157, 0.7888], ["O", 0.5395, 0.4827, 0.6355], ["O", 0.9798, 0.3588, 0.9181], ["O", 0.3889, 0.2002, 0.6367], ["O", 0.8726, 0.2067, 0.6338], ["O", 0.0207, 0.0004, 0.9639], ["Si", 0.2043, 0.3439, 0.6639], ["O", 0.733, 0.8447, 0.8619], ["O", 0.2007, 0.9656, 0.687], ["Si", 0.7875, 0.8875, 0.7497], ["O", 0.1658, 0.1859, 0.6709], ["O", 0.0152, 0.2534, 0.719], ["O", 0.8464, 0.3191, 0.8523], ["O", 0.2052, 0.5668, 0.756], ["O", 0.2092, 0.1442, 0.8132], ["Si", 0.5034, 0.3758, 0.9508], ["Si", 0.3056, 0.7099, 0.7388], ["Si", 0.6659, 0.2172, 0.7518], ["O", 0.2762, 0.5121, 0.8074], ["O", 0.7243, 0.5014, 0.7243], ["O", 0.7361, 0.3017, 0.9383], ["O", 0.3725, 0.8864, 0.6777], ["Si", 0.4196, 0.8359, 0.6501], ["Si", 0.1886, 0.8959, 0.9112], ["O", 0.2567, 0.6434, 0.8839], ["Si", 0.4344, 0.6176, 0.6879], ["O", 0.4375, 0.704, 0.6593], ["O", 0.0782, 0.1809, 0.9106], ["Nb", 0.2999, 0.3494, 0.8202], ["O", 0.8933, 0.6669, 0.8077], ["O", 0.9988, 0.0299, 0.8655], ["Si", 0.1065, 0.0393, 0.6871], ["O", 0.3809, 0.0428, 0.814], ["Si", 0.9669, 0.8576, 0.9466], ["O", 0.5833, 0.0925, 0.7736], ["O", 0.1151, 0.7825, 0.8842], ["Si", 0.0515, 0.1572, 0.7394], ["O", 0.3951, 0.6788, 0.7156], ["Si", 0.8472, 0.5015, 0.7441], ["O", 0.7483, 0.1547, 0.8978], ["O", 0.6677, 0.4361, 0.9663], ["Si", 0.5703, 0.3661, 0.7156], ["Si", 0.1631, 0.5297, 0.7893], ["O", 0.7243, 0.8107, 0.6407], ["Si", 0.3938, 0.6368, 0.8944], ["O", 0.1944, 0.0385, 0.9011], ["Si", 0.3447, 0.2835, 0.7596], ["O", 0.4994, 0.9553, 0.9581], ["O", 0.6554, 0.3322, 0.8795], ["Si", 0.4647, 0.9828, 0.8317], ["O", 0.835, 0.6363, 0.6679], ["O", 0.7812, 0.7634, 0.7702], ["O", 0.293, 0.7665, 0.6261], ["Nb", 0.1441, 0.3561, 0.9254], ["O", 0.9489, 0.4808, 0.6405], ["O", 0.1605, 0.3453, 0.9628], ["Si", 0.8664, 0.9605, 0.8447], ["Si", 0.5455, 0.9307, 0.7767], ["O", 0.5422, 0.3511, 0.6821], ["Si", 0.6665, 0.4651, 0.896], ["O", 0.1883, 0.2658, 0.7573], ["O", 0.4881, 0.7648, 0.9154], ["O", 0.2207, 0.7761, 0.723], ["O", 0.7727, 0.181, 0.7356], ["O", 0.7891, 0.8536, 0.7161], ["Si", 0.531, 0.34, 0.6478], ["O", 0.4387, 0.3623, 0.732], ["O", 0.6278, 0.8092, 0.962], ["Si", 0.4901, 0.8067, 0.9492], ["O", 0.9511, 0.5211, 0.9625], ["Si", 0.9677, 0.6318, 0.6542], ["O", 0.0987, 0.6973, 0.675], ["O", 0.0788, 0.3781, 0.668], ["O", 0.4158, 0.3788, 0.7874], ["O", 0.9626, 0.6487, 0.7577], ["O", 0.1223, 0.6452, 0.8006], ["Si", 0.8951, 0.2946, 0.7157], ["Nb", 0.9559, 0.2781, 0.8288], ["Si", 0.925, 0.3297, 0.656], ["O", 0.4032, 0.2161, 0.9609], ["O", 0.5517, 0.9628, 0.6344], ["O", 0.5874, 0.1002, 0.8515], ["O", 0.9605, 0.9293, 0.6721], ["Si", 0.257, 0.0458, 0.7961], ["O", 0.5315, 0.4005, 0.9171], ["Si", 0.8219, 0.2279, 0.9283], ["O", 0.6801, 0.585, 0.8749], ["Si", 0.266, 0.7914, 0.8792], ["O", 0.9298, 0.8934, 0.9148], ["O", 0.8519, 0.7179, 0.9621], ["O", 0.5692, 0.2272, 0.7273], ["Si", 0.7985, 0.7402, 0.8037], ["O", 0.3373, 0.9011, 0.9065], ["O", 0.1167, 0.3144, 0.8444], ["O", 0.9398, 0.4521, 0.7255], ["Si", 0.8074, 0.4673, 0.9459], ["O", 0.6548, 0.8991, 0.761], ["O", 0.3163, 0.4815, 0.909], ["Si", 0.0454, 0.0313, 0.8978], ["O", 0.7564, 0.372, 0.7667], ["O", 0.4601, 0.481, 0.9641], ["Nb", 0.7737, 0.7705, 0.6761], ["O", 0.8948, 0.8945, 0.8171], ["O", 1.0, 0.7202, 0.6246], ["Si", 0.2211, 0.8336, 0.6916], ["O", 0.3978, 0.8267, 0.7621], ["O", 0.806, 0.5405, 0.9163], ["O", 0.4804, 0.644, 0.8662], ["O", 0.8416, 0.1511, 0.9554], ["O", 0.3488, 0.8567, 0.8504], ["O", 0.244, 0.3717, 0.6311], ["O", 0.6638, 0.3315, 0.6349], ["Si", 0.6331, 0.6769, 0.8562], ["O", 0.8297, 0.2839, 0.684], ["O", 0.0955, 0.0655, 0.7202], ["O", 0.1337, 0.8851, 0.7888]]}, "structure_after_r2scan": {"lattice_angstrom": [[9.567, 5.524, 0.0], [-9.567, 5.524, 0.0], [0.0, 0.0, 46.993]], "sites_fractional": [["Ga", 0.9937, 0.4931, 0.5952], ["Ga", 0.1664, 0.8165, 0.5994], ["Ga", 0.0035, 0.002, 0.5904], ["Ga", 0.1738, 0.3373, 0.5957], ["Ga", 0.3295, 0.6714, 0.5954], ["Ga", 0.34, 0.1661, 0.5984], ["Ga", 0.5033, 0.4963, 0.5984], ["Ga", 0.6721, 0.8264, 0.6022], ["Ga", 0.5068, 0.9955, 0.5986], ["Ga", 0.6628, 0.3291, 0.5968], ["Ga", 0.8489, 0.6711, 0.5956], ["Ga", 0.835, 0.1673, 0.5964], ["N", 0.1567, 0.6545, 0.5811], ["N", 0.3335, 0.9922, 0.5858], ["N", 0.1722, 0.1676, 0.5835], ["N", 0.3414, 0.508, 0.5836], ["N", 0.5083, 0.8285, 0.584], ["N", 0.4992, 0.3308, 0.5817], ["N", 0.6756, 0.6659, 0.5852], ["N", 0.8318, 0.9965, 0.5849], ["N", 0.6676, 0.164, 0.5834], ["N", 0.831, 0.4959, 0.583], ["N", 0.0093, 0.8402, 0.5816], ["N", 0.004, 0.3333, 0.5827], ["Ga", 0.1654, 0.6655, 0.5407], ["Ga", 0.3333, 0.9989, 0.5434], ["Ga", 0.1696, 0.1682, 0.5414], ["Ga", 0.3358, 0.5023, 0.5422], ["Ga", 0.502, 0.833, 0.5425], ["Ga", 0.5, 0.3334, 0.5416], ["Ga", 0.6671, 0.6668, 0.543], ["Ga", 0.8305, 0.9986, 0.542], ["Ga", 0.6657, 0.1662, 0.5421], ["Ga", 0.8324, 0.4989, 0.5415], ["Ga", 0.0016, 0.8332, 0.5406], ["Ga", 0.0009, 0.3341, 0.5414], ["N", 0.0, 0.5, 0.5282], ["N", 0.1667, 0.8333, 0.5282], ["N", 0.0, 0.0, 0.5282], ["N", 0.1667, 0.3333, 0.5282], ["N", 0.3333, 0.6667, 0.5282], ["N", 0.3333, 0.1667, 0.5282], ["N", 0.5, 0.5, 0.5282], ["N", 0.6667, 0.8333, 0.5282], ["N", 0.5, 0.0, 0.5282], ["N", 0.6667, 0.3333, 0.5282], ["N", 0.8333, 0.6667, 0.5282], ["N", 0.8333, 0.1667, 0.5282], ["Ga", 0.0, 0.5, 0.4865], ["Ga", 0.1667, 0.8333, 0.4865], ["Ga", 0.0, 0.0, 0.4865], ["Ga", 0.1667, 0.3333, 0.4865], ["Ga", 0.3333, 0.6667, 0.4865], ["Ga", 0.3333, 0.1667, 0.4865], ["Ga", 0.5, 0.5, 0.4865], ["Ga", 0.6667, 0.8333, 0.4865], ["Ga", 0.5, 0.0, 0.4865], ["Ga", 0.6667, 0.3333, 0.4865], ["Ga", 0.8333, 0.6667, 0.4865], ["Ga", 0.8333, 0.1667, 0.4865], ["N", 0.1667, 0.6667, 0.4729], ["N", 0.3333, 1.0, 0.4729], ["N", 0.1667, 0.1667, 0.4729], ["N", 0.3333, 0.5, 0.4729], ["N", 0.5, 0.8333, 0.4729], ["N", 0.5, 0.3333, 0.4729], ["N", 0.6667, 0.6667, 0.4729], ["N", 0.8333, 1.0, 0.4729], ["N", 0.6667, 0.1667, 0.4729], ["N", 0.8333, 0.5, 0.4729], ["N", 0.0, 0.8333, 0.4729], ["N", 1.0, 0.3333, 0.4729], ["Ga", 0.1667, 0.6667, 0.4313], ["Ga", 0.3333, 1.0, 0.4313], ["Ga", 0.1667, 0.1667, 0.4313], ["Ga", 0.3333, 0.5, 0.4313], ["Ga", 0.5, 0.8333, 0.4313], ["Ga", 0.5, 0.3333, 0.4313], ["Ga", 0.6667, 0.6667, 0.4313], ["Ga", 0.8333, 1.0, 0.4313], ["Ga", 0.6667, 0.1667, 0.4313], ["Ga", 0.8333, 0.5, 0.4313], ["Ga", 0.0, 0.8333, 0.4313], ["Ga", 1.0, 0.3333, 0.4313], ["N", 0.0, 0.5, 0.4176], ["N", 0.1667, 0.8333, 0.4176], ["N", 0.0, 0.0, 0.4176], ["N", 0.1667, 0.3333, 0.4176], ["N", 0.3333, 0.6667, 0.4176], ["N", 0.3333, 0.1667, 0.4176], ["N", 0.5, 0.5, 0.4176], ["N", 0.6667, 0.8333, 0.4176], ["N", 0.5, 0.0, 0.4176], ["N", 0.6667, 0.3333, 0.4176], ["N", 0.8333, 0.6667, 0.4176], ["N", 0.8333, 0.1667, 0.4176], ["Ga", 0.0, 0.5, 0.376], ["Ga", 0.1667, 0.8333, 0.376], ["Ga", 0.0, 0.0, 0.376], ["Ga", 0.1667, 0.3333, 0.376], ["Ga", 0.3333, 0.6667, 0.376], ["Ga", 0.3333, 0.1667, 0.376], ["Ga", 0.5, 0.5, 0.376], ["Ga", 0.6667, 0.8333, 0.376], ["Ga", 0.5, 0.0, 0.376], ["Ga", 0.6667, 0.3333, 0.376], ["Ga", 0.8333, 0.6667, 0.376], ["Ga", 0.8333, 0.1667, 0.376], ["N", 0.1667, 0.6667, 0.3624], ["N", 0.3333, 1.0, 0.3624], ["N", 0.1667, 0.1667, 0.3624], ["N", 0.3333, 0.5, 0.3624], ["N", 0.5, 0.8333, 0.3624], ["N", 0.5, 0.3333, 0.3624], ["N", 0.6667, 0.6667, 0.3624], ["N", 0.8333, 1.0, 0.3624], ["N", 0.6667, 0.1667, 0.3624], ["N", 0.8333, 0.5, 0.3624], ["N", 0.0, 0.8333, 0.3624], ["N", 1.0, 0.3333, 0.3624], ["H", 0.3333, 1.0, 0.3407], ["H", 0.1667, 0.1667, 0.3407], ["H", 0.3333, 0.5, 0.3407], ["H", 0.5, 0.8333, 0.3407], ["H", 0.6667, 0.6667, 0.3407], ["H", 0.6667, 0.1667, 0.3407], ["H", 0.8333, 0.5, 0.3407], ["H", 0.0, 0.8333, 0.3407], ["H", 1.0, 0.3333, 0.3407], ["Ga", 0.9903, 0.499, 0.9996], ["Ga", 0.1643, 0.8337, 0.005], ["Ga", 0.0008, 0.0023, 0.0013], ["Ga", 0.1651, 0.3354, 0.0021], ["Ga", 0.3317, 0.6669, 0.0004], ["Ga", 0.3363, 0.1722, 0.9986], ["Ga", 0.4948, 0.5035, 0.0019], ["Ga", 0.6618, 0.8309, 0.9995], ["Ga", 0.4985, 0.9933, 0.9956], ["Ga", 0.6619, 0.3389, 0.003], ["Ga", 0.8297, 0.6695, 0.0004], ["Ga", 0.8308, 0.1621, 0.9951], ["N", 0.1608, 0.6641, 0.013], ["N", 0.3345, 0.0016, 0.0114], ["N", 0.1692, 0.1694, 0.0137], ["N", 0.328, 0.5015, 0.0152], ["N", 0.4971, 0.8343, 0.0148], ["N", 0.4961, 0.3351, 0.0157], ["N", 0.6644, 0.6673, 0.0143], ["N", 0.8311, 0.0004, 0.0126], ["N", 0.6643, 0.167, 0.0101], ["N", 0.8302, 0.5039, 0.0151], ["N", 0.9991, 0.8336, 0.0152], ["N", 0.9925, 0.3315, 0.0123], ["Ga", 0.1661, 0.6651, 0.0553], ["Ga", 0.3359, 0.0019, 0.0546], ["Ga", 0.1679, 0.1673, 0.0551], ["Ga", 0.333, 0.5005, 0.0558], ["Ga", 0.5, 0.8338, 0.0551], ["Ga", 0.4993, 0.3338, 0.0561], ["Ga", 0.6665, 0.6671, 0.0553], ["Ga", 0.8322, 0.0002, 0.0544], ["Ga", 0.6666, 0.1655, 0.0535], ["Ga", 0.8333, 0.5012, 0.0558], ["Ga", 0.9988, 0.833, 0.0562], ["Ga", 0.9976, 0.3322, 0.0544], ["N", 0.0, 0.5, 0.0689], ["N", 0.1667, 0.8333, 0.0689], ["N", 0.0, 0.0, 0.0689], ["N", 0.1667, 0.3333, 0.0689], ["N", 0.3333, 0.6667, 0.0689], ["N", 0.3333, 0.1667, 0.0689], ["N", 0.5, 0.5, 0.0689], ["N", 0.6667, 0.8333, 0.0689], ["N", 0.5, 0.0, 0.0689], ["N", 0.6667, 0.3333, 0.0689], ["N", 0.8333, 0.6667, 0.0689], ["N", 0.8333, 0.1667, 0.0689], ["Ga", 0.0, 0.5, 0.1105], ["Ga", 0.1667, 0.8333, 0.1105], ["Ga", 0.0, 0.0, 0.1105], ["Ga", 0.1667, 0.3333, 0.1105], ["Ga", 0.3333, 0.6667, 0.1105], ["Ga", 0.3333, 0.1667, 0.1105], ["Ga", 0.5, 0.5, 0.1105], ["Ga", 0.6667, 0.8333, 0.1105], ["Ga", 0.5, 0.0, 0.1105], ["Ga", 0.6667, 0.3333, 0.1105], ["Ga", 0.8333, 0.6667, 0.1105], ["Ga", 0.8333, 0.1667, 0.1105], ["N", 0.1667, 0.6667, 0.1242], ["N", 0.3333, 1.0, 0.1242], ["N", 0.1667, 0.1667, 0.1242], ["N", 0.3333, 0.5, 0.1242], ["N", 0.5, 0.8333, 0.1242], ["N", 0.5, 0.3333, 0.1242], ["N", 0.6667, 0.6667, 0.1242], ["N", 0.8333, 1.0, 0.1242], ["N", 0.6667, 0.1667, 0.1242], ["N", 0.8333, 0.5, 0.1242], ["N", 0.0, 0.8333, 0.1242], ["N", 1.0, 0.3333, 0.1242], ["Ga", 0.1667, 0.6667, 0.1658], ["Ga", 0.3333, 1.0, 0.1658], ["Ga", 0.1667, 0.1667, 0.1658], ["Ga", 0.3333, 0.5, 0.1658], ["Ga", 0.5, 0.8333, 0.1658], ["Ga", 0.5, 0.3333, 0.1658], ["Ga", 0.6667, 0.6667, 0.1658], ["Ga", 0.8333, 1.0, 0.1658], ["Ga", 0.6667, 0.1667, 0.1658], ["Ga", 0.8333, 0.5, 0.1658], ["Ga", 0.0, 0.8333, 0.1658], ["Ga", 1.0, 0.3333, 0.1658], ["N", 0.0, 0.5, 0.1794], ["N", 0.1667, 0.8333, 0.1794], ["N", 0.0, 0.0, 0.1794], ["N", 0.1667, 0.3333, 0.1794], ["N", 0.3333, 0.6667, 0.1794], ["N", 0.3333, 0.1667, 0.1794], ["N", 0.5, 0.5, 0.1794], ["N", 0.6667, 0.8333, 0.1794], ["N", 0.5, 0.0, 0.1794], ["N", 0.6667, 0.3333, 0.1794], ["N", 0.8333, 0.6667, 0.1794], ["N", 0.8333, 0.1667, 0.1794], ["Ga", 0.0, 0.5, 0.2211], ["Ga", 0.1667, 0.8333, 0.2211], ["Ga", 0.0, 0.0, 0.2211], ["Ga", 0.1667, 0.3333, 0.2211], ["Ga", 0.3333, 0.6667, 0.2211], ["Ga", 0.3333, 0.1667, 0.2211], ["Ga", 0.5, 0.5, 0.2211], ["Ga", 0.6667, 0.8333, 0.2211], ["Ga", 0.5, 0.0, 0.2211], ["Ga", 0.6667, 0.3333, 0.2211], ["Ga", 0.8333, 0.6667, 0.2211], ["Ga", 0.8333, 0.1667, 0.2211], ["N", 0.1667, 0.6667, 0.2347], ["N", 0.3333, 1.0, 0.2347], ["N", 0.1667, 0.1667, 0.2347], ["N", 0.3333, 0.5, 0.2347], ["N", 0.5, 0.8333, 0.2347], ["N", 0.5, 0.3333, 0.2347], ["N", 0.6667, 0.6667, 0.2347], ["N", 0.8333, 1.0, 0.2347], ["N", 0.6667, 0.1667, 0.2347], ["N", 0.8333, 0.5, 0.2347], ["N", 0.0, 0.8333, 0.2347], ["N", 1.0, 0.3333, 0.2347], ["H", 0.3333, 1.0, 0.2564], ["H", 0.1667, 0.1667, 0.2564], ["H", 0.3333, 0.5, 0.2564], ["H", 0.5, 0.8333, 0.2564], ["H", 0.6667, 0.6667, 0.2564], ["H", 0.6667, 0.1667, 0.2564], ["H", 0.8333, 0.5, 0.2564], ["H", 0.0, 0.8333, 0.2564], ["H", 1.0, 0.3333, 0.2564], ["O", 0.903, 0.0187, 0.7599], ["O", 0.6396, 0.6341, 0.8223], ["O", 0.0985, 0.8247, 0.9386], ["Si", 0.6839, 0.1891, 0.8715], ["O", 0.5811, 0.6386, 0.6893], ["O", 0.2983, 0.0913, 0.766], ["O", 0.9869, 0.3389, 0.7898], ["O", 0.3207, 0.4456, 0.6838], ["O", 0.5246, 0.8939, 0.8108], ["O", 0.3806, 0.3582, 0.848], ["O", 0.8186, 0.0438, 0.8268], ["O", 0.3382, 0.6735, 0.962], ["Si", 0.0117, 0.6794, 0.7884], ["O", 0.524, 0.4732, 0.6358], ["O", 0.9703, 0.3346, 0.917], ["O", 0.3769, 0.1911, 0.6362], ["O", 0.8758, 0.2007, 0.6334], ["O", 0.0283, 0.9903, 0.9641], ["Si", 0.1914, 0.3327, 0.6653], ["O", 0.7188, 0.8184, 0.8624], ["O", 0.1868, 0.9517, 0.6882], ["Si", 0.7729, 0.8636, 0.7507], ["O", 0.1609, 0.1782, 0.6735], ["O", 0.9968, 0.231, 0.7212], ["O", 0.8199, 0.278, 0.8503], ["O", 0.1776, 0.5335, 0.753], ["O", 0.1872, 0.1071, 0.8136], ["Si", 0.5006, 0.367, 0.9507], ["Si", 0.2848, 0.6836, 0.7387], ["Si", 0.6377, 0.1817, 0.7499], ["O", 0.251, 0.4735, 0.8042], ["O", 0.6962, 0.4734, 0.7253], ["O", 0.7305, 0.2829, 0.9385], ["O", 0.3615, 0.877, 0.6788], ["Si", 0.4091, 0.8314, 0.6507], ["Si", 0.1709, 0.8673, 0.9076], ["O", 0.2456, 0.6131, 0.886], ["Si", 0.4239, 0.6101, 0.6871], ["O", 0.4259, 0.6975, 0.6588], ["O", 0.0891, 0.168, 0.9117], ["Nb", 0.2737, 0.3138, 0.8192], ["O", 0.8729, 0.6302, 0.8078], ["O", 0.9742, 0.0225, 0.8665], ["Si", 0.0946, 0.0275, 0.6884], ["O", 0.3595, 0.0072, 0.8145], ["Si", 0.9639, 0.8478, 0.9462], ["O", 0.5488, 0.0535, 0.7705], ["O", 0.0973, 0.7441, 0.8825], ["Si", 0.0325, 0.1339, 0.7413], ["O", 0.3802, 0.6656, 0.7149], ["Si", 0.8184, 0.4678, 0.7443], ["O", 0.7345, 0.1286, 0.8983], ["O", 0.6647, 0.4225, 0.9658], ["Si", 0.5454, 0.3383, 0.7154], ["Si", 0.1373, 0.4911, 0.7864], ["O", 0.7182, 0.8022, 0.6405], ["Si", 0.3892, 0.6172, 0.896], ["O", 0.1749, 0.0059, 0.8954], ["Si", 0.3239, 0.2486, 0.7605], ["O", 0.4948, 0.9473, 0.9579], ["O", 0.644, 0.305, 0.8801], ["Si", 0.4454, 0.9491, 0.832], ["O", 0.8268, 0.6267, 0.6689], ["O", 0.7713, 0.744, 0.7716], ["O", 0.2839, 0.7631, 0.6264], ["Nb", 0.1396, 0.3418, 0.9255], ["O", 0.9383, 0.4678, 0.6424], ["O", 0.1524, 0.3335, 0.9631], ["Si", 0.8495, 0.934, 0.8446], ["Si", 0.5244, 0.898, 0.7764], ["O", 0.5232, 0.3368, 0.682], ["Si", 0.659, 0.442, 0.8955], ["O", 0.1692, 0.2372, 0.7599], ["O", 0.4828, 0.752, 0.9155], ["O", 0.2103, 0.7645, 0.7245], ["O", 0.7474, 0.1472, 0.7346], ["O", 0.7826, 0.8329, 0.7172], ["Si", 0.5174, 0.3307, 0.6477], ["O", 0.4112, 0.3265, 0.7322], ["O", 0.6244, 0.8032, 0.9621], ["Si", 0.486, 0.7985, 0.9491], ["O", 0.9456, 0.5052, 0.9621], ["Si", 0.9587, 0.6205, 0.6551], ["O", 0.0897, 0.6852, 0.676], ["O", 0.0663, 0.3659, 0.6715], ["O", 0.4006, 0.3412, 0.7883], ["O", 0.9367, 0.614, 0.7576], ["O", 0.0987, 0.6057, 0.7992], ["Si", 0.8724, 0.2642, 0.7156], ["Nb", 0.9242, 0.2385, 0.8247], ["Si", 0.9164, 0.3164, 0.657], ["O", 0.3967, 0.2093, 0.9613], ["O", 0.5402, 0.9615, 0.6355], ["O", 0.5594, 0.0636, 0.8538], ["O", 0.9506, 0.9235, 0.672], ["Si", 0.2351, 0.0095, 0.7964], ["O", 0.5267, 0.3852, 0.917], ["Si", 0.8136, 0.2068, 0.928], ["O", 0.6703, 0.5576, 0.8735], ["Si", 0.2501, 0.7564, 0.8781], ["O", 0.9196, 0.8852, 0.9154], ["O", 0.8492, 0.7101, 0.9623], ["O", 0.5466, 0.1975, 0.725], ["Si", 0.7865, 0.7127, 0.8048], ["O", 0.3215, 0.8757, 0.9038], ["O", 0.0846, 0.2774, 0.8405], ["O", 0.9091, 0.4201, 0.7248], ["Si", 0.8024, 0.4489, 0.9452], ["O", 0.6351, 0.8696, 0.7603], ["O", 0.3195, 0.4661, 0.912], ["Si", 0.0349, 0.0169, 0.897], ["O", 0.7263, 0.3342, 0.7659], ["O", 0.4632, 0.4769, 0.9639], ["Nb", 0.7659, 0.7613, 0.6764], ["O", 0.8903, 0.8601, 0.8203], ["O", 0.9932, 0.7082, 0.6253], ["Si", 0.21, 0.8215, 0.693], ["O", 0.3736, 0.7811, 0.765], ["O", 0.7997, 0.52, 0.9155], ["O", 0.4701, 0.6189, 0.8675], ["O", 0.8364, 0.1354, 0.9558], ["O", 0.3305, 0.8123, 0.8487], ["O", 0.219, 0.358, 0.6321], ["O", 0.6532, 0.3266, 0.6352], ["Si", 0.6204, 0.6512, 0.8563], ["O", 0.8115, 0.2509, 0.6835], ["O", 0.0775, 0.0447, 0.7216], ["O", 0.113, 0.8485, 0.7889]]}, "definitions": "The barrier for holes is the channel's valence edge less the insulator's, and that for electrons is the insulator's conduction edge less the channel's. By our own rule, the glass's valence edge passes over one filled level for every 20 anions, which in oxides usually puts it 0.2 to 0.7 eV under the highest, and with nitrogen can put it further. Its conduction edge passes over up to as many empty levels that are spread over fewer than ten atoms.", "run_times": ["r²SCAN and HSE06 on the channel's crystal (4 atoms): 11 s on 16 vCPUs (Intel Xeon).", "melt, quench and vibrations of the glass with PET-MAD, 6 runs (113 atoms): 2,603 to 3,051 s each on 4 vCPUs (AMD EPYC).", "r²SCAN relaxation of the glass in the DFT code, 6 runs (113 atoms): 96 to 999 s each on 16 vCPUs (AMD EPYC, Intel Xeon).", "levels of the glass in the DFT code, once with HSE06 and twice with dielectric-dependent PBE0, 6 runs (113 atoms): 192 to 512 s each on 16 vCPUs (AMD EPYC, Intel Xeon).", "melt and quench of the insulator on the channel with PET-MAD, 10 runs (296 atoms): 634 to 1,875 s each on 16 vCPUs (AMD EPYC, Intel Xeon).", "r²SCAN relaxation of the stack in the DFT code, 10 runs (386 atoms): 375 to 1,312 s each on 16 vCPUs (AMD EPYC, Intel Xeon)."]}